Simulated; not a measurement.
{"series": "Permittivity and gap: rutile TiO₂ with n times 1 Be for Ti and 2 Ta for Ti, in the lowest arrangement found, stress-free", "what_changes": "the share", "about": "These values are gathered from the members' own records, and the series may have further members that aren't given here. A pair of members is compared in the methods that have both. The methods disagree on it if two put it in opposite orders, each by more than any stated margin, and it's otherwise too close to tell if one is within that margin. Signs are counted likewise. A percentage is null where the mean size is within the margin. Agreement between methods doesn't show that they're right.", "quantities": [{"quantity": "1000 over the mean static permittivity", "methods_and_checks": [{"for": ["n = 0"], "about": "DFT in VASP at 0 K, in small ordered cells, from structures that the learned potential PET-MAD proposed. Each functional has its own relaxations. A ferroelectric cell's permittivity is that of one frozen domain. So a dopant or strain that makes it more polar can lower it here, and yet raise it at room temperature, by bringing the Curie point nearer. No such permittivity has a check against measurements. Of the checks against measurements that bear on such cells, r²SCAN+rVV10 passed 1 and missed 2, as the members' records say. Undoped rutile TiO₂ is much too soft here. Its permittivity in r²SCAN+rVV10 is about 270 along a and 440 along c, against a measured 90 and 167 at room temperature, and 115 and 251 at 4 K (Samara and Peercy). So it probably turns polar too readily with strain or dopants. In PBEsol even the stress-free crystal distorts, by its vibration at (½, ½, ¼), which the real one doesn't."}, {"for": ["n = 1 in 16 formula units, Ti₁₃BeTa₂O₃₂", "n = 1 in 8 formula units, Ti₅BeTa₂O₁₆"], "about": "DFT in VASP at 0 K, in small ordered cells, from structures that the learned potential PET-MAD proposed. Each functional has its own relaxations. A ferroelectric cell's permittivity is that of one frozen domain. So a dopant or strain that makes it more polar can lower it here, and yet raise it at room temperature, by bringing the Curie point nearer. No such permittivity has a check against measurements. Of the checks against measurements that bear on such cells, r²SCAN+rVV10 passed 1 and missed 3, as the members' records say. It missed the check of changes with doping and alloying. A doped cell is one arrangement in one shape of cell, either of which can decide the sign of a change. Undoped rutile TiO₂ is much too soft here. Its permittivity in r²SCAN+rVV10 is about 270 along a and 440 along c, against a measured 90 and 167 at room temperature, and 115 and 251 at 4 K (Samara and Peercy). So it probably turns polar too readily with strain or dopants. In PBEsol even the stress-free crystal distorts, by its vibration at (½, ½, ¼), which the real one doesn't."}], "members": [{"member": "n = 0", "note": "Its own record lists a doubt.", "r²SCAN+rVV10": 3.1, "PBEsol": 2.1, "LDA": 4.1}, {"member": "n = 1 in 16 formula units, Ti₁₃BeTa₂O₃₂", "note": "By formal charges, its ions' shifts give a polarisation in µC/cm² of 14 in r²SCAN+rVV10, 13.1 in PBEsol and 14.5 in the LDA. Its own record lists a doubt.", "r²SCAN+rVV10": 7.4, "PBEsol": 5.6, "LDA": 8.0}, {"member": "n = 1 in 8 formula units, Ti₅BeTa₂O₁₆", "note": "As the cell repeats, its added Ta and Be atoms form an endless network of sites under 4.7 Å apart. By formal charges, its ions' shifts give a polarisation in µC/cm² of 21.2 in r²SCAN+rVV10, 19.8 in PBEsol and 22.1 in the LDA. Its own record lists a doubt.", "r²SCAN+rVV10": 14.3, "PBEsol": 14.0, "LDA": 14.5}], "agreement": {"margin": 0.4, "all methods": {"on_each_member's_sign": {"agree": 3, "disagree": 0}, "on_each_pair's_order": {"agree": 3, "disagree": 0}}, "PBEsol against r²SCAN+rVV10": {"on_each_member's_sign": {"agree": 3, "disagree": 0}, "on_each_pair's_order": {"agree": 3, "disagree": 0}, "mean_difference": -1.03, "mean_absolute_difference_as_percent_of_the_mean_size": 12.5, "mean_absolute_difference_in_changes_between_members_as_percent_of_their_mean_size": 13.4}, "LDA against r²SCAN+rVV10": {"on_each_member's_sign": {"agree": 3, "disagree": 0}, "on_each_pair's_order": {"agree": 3, "disagree": 0}, "mean_difference": 0.6, "mean_absolute_difference_as_percent_of_the_mean_size": 7.3, "mean_absolute_difference_in_changes_between_members_as_percent_of_their_mean_size": 7.1}}}, {"quantity": "the permittivity between fields of ±1 MV/cm along the most polarisable axis", "methods_and_checks": [{"for": ["n = 0"], "about": "DFT in VASP at 0 K, in small ordered cells, from structures that the learned potential PET-MAD proposed. Each functional has its own relaxations. Of the checks against measurements that bear on such cells, r²SCAN+rVV10 passed none and missed 1, as the members' records say."}, {"for": ["n = 1 in 16 formula units, Ti₁₃BeTa₂O₃₂", "n = 1 in 8 formula units, Ti₅BeTa₂O₁₆"], "about": "DFT in VASP at 0 K, in small ordered cells, from structures that the learned potential PET-MAD proposed. Each functional has its own relaxations. Of the checks against measurements that bear on such cells, r²SCAN+rVV10 passed none and missed 1, as the members' records say. A doped cell is one arrangement in one shape of cell, either of which can decide the sign of a change."}], "members": [{"member": "n = 0", "note": "Its own record lists a doubt.", "r²SCAN+rVV10": 304.0, "PBEsol": 415.0, "LDA": 272.0}, {"member": "n = 1 in 16 formula units, Ti₁₃BeTa₂O₃₂", "note": "Its own record lists a doubt.", "r²SCAN+rVV10": 162.0, "PBEsol": 210.0, "LDA": 156.0}, {"member": "n = 1 in 8 formula units, Ti₅BeTa₂O₁₆", "note": "As the cell repeats, its added Ta and Be atoms form an endless network of sites under 4.7 Å apart. Its own record lists a doubt.", "r²SCAN+rVV10": 144.0, "PBEsol": 113.0, "LDA": 112.0}], "agreement": {"margin": 8.2, "all methods": {"on_each_member's_sign": {"agree": 3, "disagree": 0}, "on_each_pair's_order": {"agree": 3, "disagree": 0}}, "PBEsol against r²SCAN+rVV10": {"on_each_member's_sign": {"agree": 3, "disagree": 0}, "on_each_pair's_order": {"agree": 3, "disagree": 0}, "mean_difference": 42.7, "mean_absolute_difference_as_percent_of_the_mean_size": 31.1, "mean_absolute_difference_in_changes_between_members_as_percent_of_their_mean_size": 88.8}, "LDA against r²SCAN+rVV10": {"on_each_member's_sign": {"agree": 3, "disagree": 0}, "on_each_pair's_order": {"agree": 3, "disagree": 0}, "mean_difference": -23.3, "mean_absolute_difference_as_percent_of_the_mean_size": 11.5, "mean_absolute_difference_in_changes_between_members_as_percent_of_their_mean_size": 16.2}}}, {"quantity": "the gap, in eV", "methods_and_checks": [{"for": ["n = 0"], "about": "DFT in VASP at 0 K, in small ordered cells, from structures that the learned potential PET-MAD proposed. Each functional has its own relaxations, but for the hybrids and any G₀W₀, which are on the r²SCAN+rVV10 structures. Of the checks against measurements that bear on such cells, HSE06 passed 1 and missed none, as the members' records say."}, {"for": ["n = 1 in 16 formula units, Ti₁₃BeTa₂O₃₂", "n = 1 in 8 formula units, Ti₅BeTa₂O₁₆"], "about": "DFT in VASP at 0 K, in small ordered cells, from structures that the learned potential PET-MAD proposed. Each functional has its own relaxations, but for the hybrids and any G₀W₀, which are on the r²SCAN+rVV10 structures. Of the checks against measurements that bear on such cells, HSE06 passed 1 and missed none, as the members' records say. A doped cell is one arrangement in one shape of cell, either of which can decide the sign of a change."}], "members": [{"member": "n = 0", "note": "Its own record lists a doubt.", "r²SCAN+rVV10": 2.21, "PBEsol": 1.87, "LDA": 1.84, "HSE06": 3.4, "dielectric-dependent hybrid": 3.0, "G₀W₀": 3.56}, {"member": "n = 1 in 16 formula units, Ti₁₃BeTa₂O₃₂", "note": "Its own record lists a doubt.", "r²SCAN+rVV10": 2.35, "PBEsol": 2.01, "LDA": 1.97, "HSE06": 3.55, "dielectric-dependent hybrid": 3.29}, {"member": "n = 1 in 8 formula units, Ti₅BeTa₂O₁₆", "note": "As the cell repeats, its added Ta and Be atoms form an endless network of sites under 4.7 Å apart. Its own record lists a doubt.", "r²SCAN+rVV10": 2.76, "PBEsol": 2.4, "LDA": 2.37, "HSE06": 4.01, "dielectric-dependent hybrid": 3.87}], "agreement": {"margin": 0.02, "all methods": {"on_each_member's_sign": {"agree": 3, "disagree": 0}, "on_each_pair's_order": {"agree": 3, "disagree": 0}}, "PBEsol against r²SCAN+rVV10": {"on_each_member's_sign": {"agree": 3, "disagree": 0}, "on_each_pair's_order": {"agree": 3, "disagree": 0}, "mean_difference": -0.347, "mean_absolute_difference_as_percent_of_the_mean_size": 14.2, "mean_absolute_difference_in_changes_between_members_as_percent_of_their_mean_size": 3.6}, "LDA against r²SCAN+rVV10": {"on_each_member's_sign": {"agree": 3, "disagree": 0}, "on_each_pair's_order": {"agree": 3, "disagree": 0}, "mean_difference": -0.38, "mean_absolute_difference_as_percent_of_the_mean_size": 15.6, "mean_absolute_difference_in_changes_between_members_as_percent_of_their_mean_size": 3.6}, "HSE06 against r²SCAN+rVV10": {"on_each_member's_sign": {"agree": 3, "disagree": 0}, "on_each_pair's_order": {"agree": 3, "disagree": 0}, "mean_difference": 1.21, "mean_absolute_difference_as_percent_of_the_mean_size": 49.7, "mean_absolute_difference_in_changes_between_members_as_percent_of_their_mean_size": 10.9}, "dielectric-dependent hybrid against r²SCAN+rVV10": {"on_each_member's_sign": {"agree": 3, "disagree": 0}, "on_each_pair's_order": {"agree": 3, "disagree": 0}, "mean_difference": 0.947, "mean_absolute_difference_as_percent_of_the_mean_size": 38.8, "mean_absolute_difference_in_changes_between_members_as_percent_of_their_mean_size": 58.2}}}]}